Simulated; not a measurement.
{"formula": "KNd3Te8", "space_group": "P2_1/c", "property": "Bader charges", "method": {"name": "r²SCAN+rVV10, with Bader's analysis of the density", "program": "our DFT code", "known_error": "In our tests on ten compounds of lanthanides with 4f in the core, our DFT code's charge on the lanthanide was 0.03 to 0.08 e higher than VASP's, and no other element's differed by more."}, "notes": ["Sites are numbered by element in the order of the structure's list, and are given only where an element's atoms differ by 0.05 e or more.", "A Bader charge is not an oxidation state: in a salt it's usually smaller, and in an alloy it also counts how the atoms share the space.", "Our own script averages the atoms' charges, and gives any maximum of the density on a bond between two like atoms of a non-metal or metalloid to those atoms.", "The values leave out spin–orbit coupling.", "The remaining notes are on the crystal's structure and ground state.", "Nd is calculated as trivalent, with its 4f electrons held in the core, so their moment and levels are left out. Its PAW file is pslibrary's, regenerated with an added f projector that was set by agreement with VASP.", "Without spin–orbit coupling, a narrow gap in r²SCAN+rVV10 of a compound of Sb, Te, Hg or Tl can be too wide as well as too narrow.", "With spin–orbit coupling a gap in r²SCAN+rVV10 is usually too narrow, so it needn't be nearer the real one than the gap without.", "The ground state's values with spin–orbit coupling are our DFT code's without it, plus the changes that VASP finds in r²SCAN, since our DFT code can't add it with our PAW files that hold 4f electrons in the core."], "caution": "The crystal's structure or ground state is in some doubt; see the notes after the results.", "structure": {"cell": {"a": 13.926, "b": 12.906, "c": 8.976, "beta": 99.24}, "sites": [["K", "4e", 0.0361, 0.091, 0.2591], ["Nd", "4e", 0.3438, 0.7492, 0.0864], ["Nd", "4e", 0.3475, 0.0849, 0.0799], ["Nd", "4e", 0.3496, 0.084, 0.5948], ["Te", "4e", 0.1568, 0.7243, 0.7896], ["Te", "4e", 0.1636, 0.5802, 0.5509], ["Te", "4e", 0.1644, 0.579, 0.0308], ["Te", "4e", 0.1656, 0.0967, 0.7911], ["Te", "4e", 0.1679, 0.2493, 0.542], ["Te", "4e", 0.4116, 0.5797, 0.8507], ["Te", "4e", 0.4136, 0.5855, 0.356], ["Te", "4e", 0.4171, 0.2454, 0.3545]], "relaxed_in": "r²SCAN+rVV10", "starting_structure": "a calculated one from the Materials Project"}, "values": {"mean_charges_e": {"K": 0.8, "Nd": 1.71, "Te": -0.74}, "charges_of_unlike_sites_e": {"Te1": -0.21, "Te2": -0.59, "Te3": -0.59, "Te4": -0.5, "Te5": -0.59, "Te6": -1.15, "Te7": -1.15, "Te8": -1.15}, "mean_basin_volumes_Å3": {"K": 21.8, "Nd": 20.9, "Te": 39.2}}, "ground_state": {"method": "r²SCAN+rVV10", "program": "our DFT code", "energy_above_hull_meV_per_atom": 0, "magnetic_order_without_4f_moments": "none"}, "notes_on_the_results": {"notes": ["The remaining notes are on the crystal's structure and ground state.", "The ground state's band edges weren't searched for again with spin–orbit coupling, so its gap with that may be too wide."]}, "run_times": {"this_property": ["Our DFT code, r²SCAN+rVV10 single point with Bader charges (48 atoms, 36 k-points): 4.0 min on 16 vCPUs (Intel Xeon)."]}}